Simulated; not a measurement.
{"formula": "AlP0.246As0.754", "space_group": "F-43m", "property": "random alloy", "of": {"alloy": "AlP1-xAsx", "x": 0.754}, "method": {"name": "r²SCAN on a special quasirandom cell of 130 atoms, at 0 K and without the entropy of mixing; the gap is HSE06's without spin–orbit coupling, self-consistent on one k-point, plus what a dense mesh adds in the end members, and with degenerate band edges averaged", "program": "The DFT code, and icet 4.0 for the arrangement", "known_error": "In our tests on 14 alloys of tetrahedral semiconductors, the gap (with spin–orbit coupling, where that was calculated) was on average 0.2 eV narrower than the measured one (mostly at low temperature); outside the nitrides the bowing was on average 0.1 eV off, and usually too small; and six alloys' interaction parameters lay on average 0.03 eV from those fitted to phase diagrams, usually above."}, "notes": ["The distances are means over each shared site's 4 nearest atoms.", "Our list of phases has no other structure of this formula, so none was compared."], "structure": {"cell": {"a": 5.628}, "sites": [["Al", "4a", 0, 0, 0], [{"P": 0.246, "As": 0.754}, "4c", 0.25, 0.25, 0.25]], "relaxed_in": "r²SCAN", "starting_structure": "one between the relaxed AlP and AlAs, both begun in the structure of AlP, which is a measured one from the Crystallography Open Database"}, "values": {"band_gap_eV": 2.1, "band_gap_with_spin_orbit_eV": 2.02, "gap_type": "indirect", "valence_top_at": "Γ", "conduction_bottom_at": "X", "least_direct_gap_at_the_points_calculated_eV": 3.16, "bowing_at_this_x_eV": 0.21, "end_members_gaps_in_this_structure_eV": {"AlP": 2.29, "AlAs": 2.09}, "mixing_energy_meV_per_atom": 3.8, "interaction_parameter_eV_per_shared_site": 0.041, "formation_energy_eV_per_atom": -0.652, "density_g_per_cm3": 3.39, "volume_Å3_per_atom": 22.28, "volume_above_vegards_law_percent": -0.1, "mean_nearest_neighbour_distances_Å": {"Al–P": 2.39, "Al–As": 2.45}}, "ground_state": {"method": "r²SCAN", "program": "dft", "energy_above_hull_meV_per_atom": 4}, "notes_on_the_results": {"notes": ["The gap with spin–orbit coupling is HSE06's, less the 0.08 eV that the coupling takes from r²SCAN's gap in this cell.", "The structure is the supercell's average, in AlP's symmetry, and the atoms lie up to 0.09 Å from its sites. A learned potential took the relaxation's first steps, and DFT finished it.", "The formation energy is relative to fcc Al, black As (not its usual form) and black P (measured enthalpies start from red P or else from white P, which lies higher)."]}, "run_times": {"this_property": ["The learned potential PET-MAD, first guess at the structure, which DFT may not use, 2 runs (2 atoms): 10 to 13 s each on 4 vCPUs.", "r²SCAN single point, 6 runs (2 atoms): from 2 s (1,024 k-points) to 8 s (520 k-points) on 4 vCPUs, summing to 26 s.", "r²SCAN relaxation, 2 runs (2 atoms, 6×6×6 k-mesh): 3 s (3 steps) and 4 s (4 steps) on 4 vCPUs (Intel Xeon).", "r²SCAN relaxation (130 atoms, 2×2×2 k-mesh, 3 steps): 12 min on 16 vCPUs (Intel Xeon).", "r²SCAN single point with band energies, 10 runs (2 atoms): from 1 s (6×6×6 k-mesh, bands at 27 k-points) to 4 s (65 k-points, bands at 3 k-points) on 4 vCPUs, summing to 26 s.", "r²SCAN single point with band energies (130 atoms, 1 k-point, bands at 4 k-points): 5.9 min on 16 vCPUs (Intel Xeon).", "The learned potential PET-MAD, relaxations of the shaken end members, with the choice of their supercell (130 atoms): 56 s on 4 vCPUs (Intel Xeon).", "HSE06 single point with band energies, 4 runs (2 atoms, bands at 3 k-points): from 4 s (6×6×6 k-mesh) to 86 s (65 k-points) on 16 vCPUs, summing to 2.0 min.", "icet and the learned potential PET-MAD, search for a special quasirandom structure, and its relaxation to start DFT from (130 atoms): 31 s on 4 vCPUs (Intel Xeon).", "r²SCAN+SOC single point with band energies, 2 runs (2 atoms, 65 k-points, bands at 3 k-points): 8 to 10 s each on 4 vCPUs (AMD EPYC).", "r²SCAN+SOC single point with band energies (130 atoms, 1 k-point, bands at 2 k-points): 14 min on 32 vCPUs (AMD EPYC).", "HSE06 single point with unfolded bands (130 atoms, 1 k-point, bands at 2 k-points): 9.9 min on 32 vCPUs (AMD EPYC).", "Together these used 18 vCPU-hours.", "Its runs, timed or not, include those on its pure end members."]}}